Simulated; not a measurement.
{"material": "amorphous La₀.₇Si₀.₃O₁.₆₅ on monolayer MoS₂", "family": "amorphous insulators on monolayer channels", "design": {"channel": "MoS2", "host": "La", "guest": "Si", "share": 0.3, "nitrogen": 0}, "what": "one cell of amorphous La₀.₇Si₀.₃O₁.₆₅", "formula": "La26O61Si11", "method": "Quenched from the melt with the learned potential PET-MAD, which also gave the vibrations, and relaxed with its cell in r²SCAN (our DFT code). The gap with vibrations is from one snapshot, so its difference from the gap at rest is noisy. A gap is at Γ. It passes over one filled level for every 20 anions, and up to as many empty ones that are spread over fewer than ten atoms. The optical permittivity is from r²SCAN in VASP.", "check_against_measurements": {"summary": "This method failed its check, against 20 barriers for holes by photoemission on MoS₂ and WS₂ of one or more layers. A change of insulator was 1.31 eV off (root mean square), where 0.5 was allowed and predicting no change gives 1.28. The values were 1.0 eV off, and the worst, one each of TiO₂ and ZnO, 2.5 eV. Three changes of channel on silica were 0.95 eV off, against 0.57. Six conduction edges by internal photoemission were from 0.4 eV too low to 1.4 eV too high. These figures are from before hydrogen was tethered to the anions in the melt. The channel's gap, which the barrier for electrons subtracts, is unchecked, as are the density, the permittivity and the bonds.", "properties": {}}, "caveats": ["By our own rule, a cell is partly crystallised if its cations' strongest Bragg peak is over half a perfect crystal's. Glassy ones have 0.15 to 0.4 of it, and some lie between.", "The hybrid's gaps of these glasses can miss those of real films by about 2 eV either way. Silica's is 9.9 eV against a measured 8.9 (Afanas'ev and Stesmans, 2000)."], "quench_ps": 13.8, "partly_crystallised": false, "density_g_cm3": 5.311, "optical_permittivity_zz": 3.603, "gap_ev": {"r2scan": 4.214, "hse06": 5.265, "dielectric_dependent_pbe0": 6.249, "dielectric_dependent_pbe0_with_vibrations": 6.065}, "cations": {"La": {"anions_around": 6.731, "median_bond_angstrom": 2.492}, "Si": {"anions_around": 4.0, "median_bond_angstrom": 1.631}}, "largest_force_left_ev_angstrom": 0.047, "structure_from_learned_potential": {"lattice_angstrom": [[11.505, 0.0, 0.0], [0.0, 11.505, 0.0], [0.0, 0.0, 11.505]], "sites_fractional": [["O", 0.3587, 0.5581, 0.3933], ["O", 0.3672, 0.673, 0.7938], ["O", 0.1806, 0.7214, 0.5878], ["O", 0.451, 0.3538, 0.5389], ["La", 0.0593, 0.5437, 0.5904], ["Si", 0.5491, 0.4277, 0.6105], ["O", 0.1224, 0.6597, 0.9249], ["La", 0.8088, 0.3251, 0.4959], ["La", 0.2573, 0.0036, 0.4463], ["O", 0.7283, 0.6075, 0.7929], ["O", 0.3798, 0.8591, 0.1928], ["La", 0.7284, 0.4894, 0.9773], ["O", 0.5886, 0.7783, 0.8709], ["O", 0.4421, 0.1434, 0.9866], ["O", 0.4417, 0.3535, 0.2432], ["La", 0.4449, 0.7406, 0.0131], ["Si", 0.1185, 0.1814, 0.8249], ["O", 0.0965, 0.9337, 0.5697], ["La", 0.5733, 0.9587, 0.6383], ["Si", 0.7307, 0.7384, 0.2023], ["O", 0.873, 0.0579, 0.8918], ["O", 0.3877, 0.8125, 0.4389], ["La", 0.7403, 0.2441, 0.1922], ["O", 0.2634, 0.0947, 0.6283], ["Si", 0.5315, 0.0727, 0.0685], ["La", 0.2537, 0.3953, 0.3177], ["Si", 0.667, 0.7307, 0.7658], ["O", 0.8992, 0.304, 0.3075], ["La", 0.0622, 0.1993, 0.2327], ["O", 0.5286, 0.9352, 0.0376], ["O", 0.7371, 0.45, 0.1753], ["O", 0.225, 0.8384, 0.9981], ["O", 0.8724, 0.5154, 0.4753], ["La", 0.9202, 0.9886, 0.6903], ["La", 0.544, 0.9118, 0.3112], ["La", 0.6162, 0.2236, 0.8372], ["Si", 0.354, 0.5317, 0.7842], ["O", 0.4703, 0.0294, 0.4712], ["La", 0.9234, 0.689, 0.8539], ["O", 0.4277, 0.1824, 0.7495], ["O", 0.5887, 0.5353, 0.5242], ["Si", 0.7766, 0.0271, 0.4295], ["La", 0.4989, 0.2104, 0.3888], ["La", 0.3889, 0.3371, 0.0442], ["La", 0.9753, 0.8783, 0.2369], ["O", 0.9969, 0.5174, 0.7725], ["O", 0.9561, 0.7433, 0.5471], ["O", 0.2639, 0.507, 0.6776], ["O", 0.3864, 0.9482, 0.7526], ["O", 0.1325, 0.3955, 0.4812], ["O", 0.4855, 0.0904, 0.2014], ["O", 0.7846, 0.1014, 0.5513], ["O", 0.3193, 0.4781, 0.9082], ["O", 0.9039, 0.0113, 0.3719], ["O", 0.0434, 0.2047, 0.9453], ["La", 0.9313, 0.505, 0.2291], ["La", 0.2807, 0.0239, 0.0937], ["O", 0.7456, 0.8772, 0.1814], ["O", 0.1133, 0.8041, 0.3841], ["Si", 0.334, 0.0789, 0.7496], ["O", 0.0245, 0.844, 0.782], ["O", 0.6545, 0.346, 0.6551], ["O", 0.6007, 0.745, 0.6401], ["O", 0.777, 0.8248, 0.76], ["Si", 0.1128, 0.7537, 0.0308], ["O", 0.2243, 0.0817, 0.8503], ["O", 0.6862, 0.0907, 0.3399], ["O", 0.5757, 0.3596, 0.9825], ["O", 0.6875, 0.6804, 0.0818], ["O", 0.0348, 0.1476, 0.72], ["O", 0.9864, 0.8193, 0.028], ["O", 0.1431, 0.0088, 0.2415], ["O", 0.6591, 0.3355, 0.376], ["O", 0.1822, 0.3033, 0.8032], ["O", 0.6626, 0.1135, 0.0416], ["O", 0.714, 0.9019, 0.4671], ["La", 0.4065, 0.6612, 0.5612], ["La", 0.7249, 0.9245, 0.9595], ["O", 0.8509, 0.6975, 0.2688], ["O", 0.2386, 0.2169, 0.1288], ["O", 0.1188, 0.6995, 0.1598], ["O", 0.9239, 0.5322, 0.0201], ["La", 0.5572, 0.5101, 0.2893], ["O", 0.2795, 0.2053, 0.4037], ["La", 0.2839, 0.7125, 0.2808], ["La", 0.7637, 0.6843, 0.4897], ["Si", 0.9051, 0.1684, 0.9713], ["La", 0.2141, 0.8243, 0.7798], ["O", 0.6507, 0.0358, 0.7955], ["O", 0.4214, 0.6018, 0.1492], ["O", 0.6342, 0.7132, 0.3079], ["O", 0.8209, 0.2811, 0.9552], ["La", 0.2645, 0.3003, 0.6071], ["O", 0.9101, 0.1352, 0.1104], ["O", 0.4803, 0.4835, 0.7273], ["Si", 0.0819, 0.8029, 0.5213], ["La", 0.0934, 0.449, 0.9398], ["O", 0.1018, 0.4105, 0.1786]]}, "structure_after_r2scan": {"lattice_angstrom": [[11.647, 0.001, -0.156], [0.001, 11.961, -0.006], [-0.156, -0.006, 10.992]], "sites_fractional": [["O", 0.3596, 0.5846, 0.3846], ["O", 0.363, 0.6579, 0.8032], ["O", 0.1921, 0.7106, 0.5847], ["O", 0.4353, 0.343, 0.5464], ["La", 0.0547, 0.5511, 0.5775], ["Si", 0.5339, 0.4196, 0.614], ["O", 0.128, 0.6497, 0.9362], ["La", 0.7851, 0.3289, 0.4914], ["La", 0.2573, 0.0123, 0.4387], ["O", 0.7217, 0.6099, 0.8059], ["O", 0.3492, 0.9489, 0.2541], ["La", 0.7195, 0.4698, 0.9622], ["O", 0.5876, 0.7964, 0.8355], ["O", 0.4063, 0.0836, 0.0052], ["O", 0.4163, 0.3782, 0.2195], ["La", 0.4685, 0.7336, 0.9925], ["Si", 0.107, 0.1818, 0.8159], ["O", 0.1254, 0.9158, 0.5924], ["La", 0.5401, 0.9342, 0.6344], ["Si", 0.74, 0.746, 0.1895], ["O", 0.8693, 0.0543, 0.8884], ["O", 0.4187, 0.8186, 0.4693], ["La", 0.7252, 0.2329, 0.1801], ["O", 0.2765, 0.1163, 0.6295], ["Si", 0.5242, 0.051, 0.0713], ["La", 0.2429, 0.4623, 0.27], ["Si", 0.6792, 0.7285, 0.7539], ["O", 0.8844, 0.3088, 0.3081], ["La", 0.0716, 0.2254, 0.2512], ["O", 0.5379, 0.9148, 0.0808], ["O", 0.7231, 0.456, 0.1703], ["O", 0.2655, 0.8012, 0.0345], ["O", 0.8618, 0.5248, 0.4665], ["La", 0.9335, 0.9746, 0.682], ["La", 0.5643, 0.9372, 0.3175], ["La", 0.6357, 0.2027, 0.8179], ["Si", 0.344, 0.5215, 0.7899], ["O", 0.4746, 0.0497, 0.4655], ["La", 0.9266, 0.6872, 0.8824], ["O", 0.423, 0.1837, 0.7968], ["O", 0.5706, 0.5167, 0.5177], ["Si", 0.7837, 0.0362, 0.455], ["La", 0.4578, 0.2243, 0.3672], ["La", 0.3844, 0.2904, 0.008], ["La", 0.9657, 0.9046, 0.2528], ["O", 0.9911, 0.5356, 0.7667], ["O", 0.9771, 0.7463, 0.5257], ["O", 0.2534, 0.4991, 0.6778], ["O", 0.3664, 0.9555, 0.7646], ["O", 0.1253, 0.4213, 0.4388], ["O", 0.5306, 0.1155, 0.2021], ["O", 0.7902, 0.1324, 0.5596], ["O", 0.3133, 0.4631, 0.9166], ["O", 0.9119, 0.9812, 0.4453], ["O", 0.0329, 0.2031, 0.9394], ["La", 0.9142, 0.4982, 0.2319], ["La", 0.2353, 0.0199, 0.09], ["O", 0.77, 0.8786, 0.1683], ["O", 0.1397, 0.8234, 0.3764], ["Si", 0.3287, 0.0875, 0.7641], ["O", 0.0298, 0.8442, 0.8083], ["O", 0.6444, 0.349, 0.6624], ["O", 0.6204, 0.7296, 0.6178], ["O", 0.7947, 0.8086, 0.756], ["Si", 0.1505, 0.7218, 0.0601], ["O", 0.2117, 0.091, 0.8545], ["O", 0.7285, 0.0797, 0.3277], ["O", 0.5784, 0.3264, 0.981], ["O", 0.6986, 0.6954, 0.0584], ["O", 0.0305, 0.1401, 0.7032], ["O", 0.0429, 0.8052, 0.0828], ["O", 0.113, 0.0343, 0.2568], ["O", 0.6346, 0.32, 0.3596], ["O", 0.1652, 0.3018, 0.7928], ["O", 0.6423, 0.0941, 0.0104], ["O", 0.7039, 0.9263, 0.4933], ["La", 0.4168, 0.6527, 0.5685], ["La", 0.7229, 0.9243, 0.9469], ["O", 0.8568, 0.6974, 0.2604], ["O", 0.2325, 0.2105, 0.1182], ["O", 0.176, 0.6402, 0.1766], ["O", 0.9088, 0.5242, 0.0116], ["La", 0.5546, 0.5107, 0.2832], ["O", 0.2488, 0.2101, 0.3957], ["La", 0.3222, 0.7545, 0.2806], ["La", 0.7795, 0.7006, 0.4764], ["Si", 0.9019, 0.1617, 0.9729], ["La", 0.2117, 0.8154, 0.784], ["O", 0.6478, 0.0204, 0.7728], ["O", 0.4493, 0.6378, 0.1573], ["O", 0.6458, 0.7321, 0.2996], ["O", 0.8134, 0.2671, 0.951], ["La", 0.2404, 0.3071, 0.5858], ["O", 0.9065, 0.1317, 0.1173], ["O", 0.4712, 0.4807, 0.7333], ["Si", 0.1054, 0.8008, 0.5159], ["La", 0.0856, 0.4432, 0.9344], ["O", 0.0794, 0.4063, 0.151]]}, "run_times": ["r²SCAN and HSE06 on the channel in our DFT code, 2 runs (3 to 12 atoms): 8 to 30 s each on 16 vCPUs (AMD EPYC, Intel Xeon).", "melt, quench and vibrations of the glass with PET-MAD, 6 runs (98 atoms): 1,743 to 2,119 s each on 4 vCPUs (AMD EPYC).", "r²SCAN relaxation of the glass in our DFT code, 6 runs (98 atoms): 202 to 848 s each on 16 vCPUs (AMD EPYC, Intel Xeon).", "levels of the glass in our DFT code, once with HSE06 and twice with dielectric-dependent PBE0, 6 runs (98 atoms): 207 to 514 s each on 16 vCPUs (AMD EPYC).", "melt and quench of the film with PET-MAD, 16 runs (118 atoms): 1,985 to 2,770 s each on 4 vCPUs (AMD EPYC).", "relaxation of the sheet on the film with PET-MAD and D3, 16 runs (154 atoms): 447 to 1,553 s each on 4 vCPUs (AMD EPYC).", "r²SCAN+rVV10 relaxation of the stack in our DFT code, 16 runs (154 atoms): 77 to 162 s each on 16 vCPUs (AMD EPYC, Intel Xeon)."]}